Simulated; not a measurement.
{"formula": "Mg2Ag2Au", "space_group": "C2/m", "property": "Bader charges", "method": {"name": "r²SCAN, with Bader's analysis of the density", "program": "our DFT code", "known_error": "In our tests on over 100 crystals, our DFT code's and VASP's mean charges of an element differed by 0.01 e in the median, and by about 0.3 e at most, in perchlorates, where our DFT code's match a calculation with all the electrons."}, "notes": ["A Bader charge is not an oxidation state: in a salt it's usually smaller, and in an alloy it also counts how the atoms share the space.", "Our own script averages the atoms' charges, and gives any maximum of the density on a bond between two like atoms of a non-metal or metalloid to those atoms.", "Electrons between the atoms, as in an electride, count as an atom's unless the density has a maximum there.", "The values leave out spin–orbit coupling."], "structure": {"cell": {"a": 8.947, "b": 4.093, "c": 6.399, "beta": 131.25}, "sites": [["Mg", "4i", 0.409, 0, 0.1967], ["Ag", "4i", 0.1967, 0, 0.6014], ["Au", "2a", 0, 0, 0]], "relaxed_in": "r²SCAN", "starting_structure": "a calculated one from the Alexandria database"}, "values": {"mean_charges_e": {"Mg": 1.56, "Ag": -0.78, "Au": -1.56}, "mean_basin_volumes_Å3": {"Mg": 6.2, "Ag": 23.5, "Au": 28.8}}, "ground_state": {"method": "r²SCAN", "program": "our DFT code", "energy_above_hull_meV_per_atom": 49, "magnetic_order": "none"}, "notes_on_the_results": {"notes": ["The remaining notes are on the crystal's structure and ground state.", "The crystal's relaxation began in space group C2/c with 10 atoms in the primitive cell, and ended within 0.03 Å of the higher symmetry of space group C2/m."]}, "run_times": {"this_property": ["Our DFT code, r²SCAN single point with Bader charges (5 atoms, 1,008 k-points): 20 s on 4 vCPUs (Intel Xeon)."]}}